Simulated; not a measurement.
{"formula": "SnTe2", "space_group": "P-3m1", "property": "relaxed structure and formation energy", "method": {"name": "r²SCAN+rVV10", "program": "dft", "known_error": "On layered crystals in our tests, it missed measured formation enthalpies by 0.08 eV per atom and volumes by 1.9% on average. Its competing phases and elements may have used any of our builds. Put on one zero, their energies agreed within 0.13 meV per atom in nine of ten, but about one magnetic run in fifty ended in another state."}, "notes": ["A learned potential took the relaxation's first steps, and DFT finished it. No distortion of lower symmetry was looked for, except any that an order of spins or orbitals brings, so the crystal may be unstable against one.", "The values with spin–orbit coupling rest on a further run, with no atom moved. All the others leave it out.", "The hull is built from a list of measured and predicted phases of these elements, in the same method. Most of those were relaxed by a learned potential and then loosely by DFT, which in a few left the potential's cell as it was.", "The states at the Fermi level are averaged over about 0.1 eV.", "The formation energy is relative to grey Sn and trigonal Te."], "caution": "Some of these results are doubtful; see the notes after them.", "structure": {"cell": {"a": 4.14, "c": 6.513}, "sites": [["Sn", "1a", 0, 0, 0], ["Te", "2d", "1/3", "2/3", 0.2678]], "relaxed_in": "r²SCAN+rVV10", "before_relaxation": {"source": "a calculated one from the Alexandria database", "space_group": "P-3m1", "cell": {"a": 4.424, "c": 5.631}, "sites": [["Sn", "1a", 0, 0, 0], ["Te", "2d", "1/3", "2/3", 0.3068]]}}, "values": {"formation_energy_eV_per_atom": -0.145, "energy_above_hull_meV_per_atom": 50, "cohesive_energy_eV_per_atom": 2.97, "band_gap_eV": 0.0, "states_at_fermi_level_per_eV_per_atom": 0.32, "unenhanced_sommerfeld_coefficient_mJ_per_K2_per_mol_of_atoms": 0.75, "density_g_per_cm3": 6.42, "volume_Å3_per_atom": 32.23, "magnetic_order": "none", "formation_energy_with_spin_orbit_eV_per_atom": -0.149, "band_gap_with_spin_orbit_eV": 0.0, "states_at_fermi_level_with_spin_orbit_per_eV_per_atom": 0.37, "dimensions_of_bonding": 2, "is_polar": false, "nearest_neighbours_Å": {"Sn–Te": 2.96}, "neighbours": {"Sn": "6 Te at 2.96 Å [SnTe₆ octahedron]", "Te": "3 Sn at 2.96 Å"}, "lowest_mixture_of_other_formulas": [{"formula": "Sn3Te4", "space_group": "R-3m", "share_of_atoms": 0.778, "formation_energy_eV_per_atom": -0.252, "structure_is_from": "Alexandria"}, {"formula": "Te", "share_of_atoms": 0.222}], "energy_above_that_mixture_meV_per_atom": 50}, "notes_on_the_results": {"notes": ["The crystal's relaxation moved far from the starting structure.", "Through its 6 Te, Sn shares edges with 6 Sn.", "The strongest bonds, judged by their lengths, form layers, and the shortest contact between those is Te–Te at 3.86 Å.", "Another structure of this formula, one built by analogy with a form of SnS₂, in space group P6_3mc, lies 8 meV per atom below the crystal. That structure has a formation energy of −0.153 eV per atom and 31.8 Å³ per atom, and is listed with 6 atoms in its primitive cell. On its own mesh of k-points, that structure's gap is zero in r²SCAN+rVV10.", "No moments survive from a start with parallel spins."]}, "run_times": {"relaxation_and_ground_state": ["The learned potential PET-MAD, first guess at the structure, which DFT may not use (3 atoms): 14 s on 4 vCPUs (AMD EPYC).", "r²SCAN+rVV10 single point, 3 runs (3 atoms): from 5 s (108 k-points, spin-polarised) to 9 s (384 k-points, light settings) on 4 vCPUs, summing to 19 s.", "r²SCAN+rVV10 relaxation (3 atoms, 525 k-points, 7 steps): 14 s on 4 vCPUs (Intel Xeon Platinum 8375C).", "r²SCAN+rVV10 relaxation (3 atoms, 2,916 k-points, 15 steps): 25 s on 16 vCPUs (AMD EPYC).", "r²SCAN+rVV10 single point with band energies (3 atoms, 450 k-points, bands at 258 k-points): 11 s on 4 vCPUs (AMD EPYC).", "r²SCAN+rVV10 single point with density of states (3 atoms, 1,728 k-points): 12 s on 4 vCPUs (AMD EPYC).", "r²SCAN+rVV10+SOC single point with density of states (3 atoms, 1,728 k-points): 11 s on 16 vCPUs (AMD EPYC).", "Together these used 14 vCPU-minutes."]}}